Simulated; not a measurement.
{"formula": "La6CoCu2", "space_group": "P2_1/c", "property": "Bader charges", "method": {"name": "r²SCAN, with Bader's analysis of the density", "program": "our DFT code", "known_error": "In our tests on over 100 crystals, our DFT code's and VASP's mean charges of an element differed by 0.01 e in the median, and by about 0.3 e at most, in perchlorates, where our DFT code's match a calculation with all the electrons."}, "notes": ["Sites are numbered by element in the order of the structure's list, and are given only where an element's atoms differ by 0.05 e or more.", "A Bader charge is not an oxidation state: in a salt it's usually smaller, and in an alloy it also counts how the atoms share the space.", "Our own script averages the atoms' charges, and gives any maximum of the density on a bond between two like atoms of a non-metal or metalloid to those atoms.", "Electrons between the atoms, as in an electride, count as an atom's unless the density has a maximum there.", "The remaining notes are on the crystal's structure and ground state.", "r²SCAN puts the magnetic metals Cr, Fe and Co too low in energy beside many of their compounds, so one that has been made can seem unstable, most of all where that element is among its competing phases."], "values": {"mean_charges_e": {"La": 0.78, "Co": -1.5, "Cu": -1.6}, "charges_of_unlike_sites_e": {"La1": 0.82, "La2": 0.75, "La3": 0.79}, "mean_basin_volumes_Å3": {"La": 30.8, "Co": 22.8, "Cu": 30.5}}, "structure": {"cell": {"a": 6.959, "b": 7.312, "c": 12.259, "beta": 120.45}, "sites": [["La", "4e", 0.1152, 0.0419, 0.2565], ["La", "4e", 0.2469, 0.6976, 0.0717], ["La", "4e", 0.3641, 0.1952, 0.0648], ["Co", "2a", 0, 0, 0], ["Cu", "4e", 0.3177, 0.0881, 0.768]], "relaxed_in": "r²SCAN", "starting_structure": "a calculated one from the Alexandria database"}, "ground_state": {"method": "r²SCAN", "program": "our DFT code", "energy_above_hull_meV_per_atom": 61, "magnetic_order": "none"}, "run_times": {"this_property": ["Our DFT code, r²SCAN single point with Bader charges (18 atoms, 168 k-points): 57 s on 16 vCPUs (Intel Xeon)."]}}